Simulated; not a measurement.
{"formula": "Rb3CeHo2S6", "space_group": "C2/m", "property": "relaxed structure and formation energy", "method": {"name": "r²SCAN+rVV10", "program": "our DFT code", "known_error": "On compounds with a large volume per atom in our tests, it missed measured formation enthalpies by 0.06 eV per atom and volumes by 1.7% on average. Its competing phases and elements may have used any of our builds. Put on one zero, their energies agreed within 0.13 meV per atom in nine of ten, but about one magnetic run in fifty ended in another state."}, "notes": ["A learned potential took the relaxation's first steps, and DFT finished it. No distortion of lower symmetry was looked for, except any that an order of spins or orbitals brings, so the crystal may be unstable against one.", "The hull is built from a list of measured and predicted phases of these elements, in the same method. Most of those were relaxed by a learned potential and then loosely by DFT, which in a few left the potential's cell as it was.", "A label such as Rb1 counts that element's sites, in the structure's order.", "The formation energy is relative to bcc Rb, fcc Ce, hcp Ho (taken without spin, though weak 5d moments would lower that metal by about 20 meV per atom in r²SCAN with 4f frozen) and orthorhombic S₈.", "Our list of phases has no other structure of this formula, so none was compared.", "Ho is calculated as trivalent, with its 4f electrons held in the core, so their moment and levels are left out. Its PAW file is pslibrary's, regenerated with an added f projector that was set by agreement with VASP.", "Holding 4f in the core leaves false steps in formation energy from one lanthanide to the next. The energy above the hull mostly cancels these steps. r²SCAN leaves the 4f electron of trivalent Ce at the Fermi level, which can make an insulator a metal. A partly filled 4f shell has several states in r²SCAN, and a calculation can end in one that is up to 0.1 eV per atom above the lowest. A frozen 4f shell overstates the lanthanides' contraction. In our r²SCAN tests against measured cells, insulators' volumes were typically 2% too large with Pr or Nd and 1 to 2% too small with Dy to Tm, against 0.5% too large with Y, La or Lu.", "Beside the open 4f shell of trivalent Ce, Eu or Yb, the gap in r²SCAN+rVV10 usually opens at the 4f levels, and was 4 to 8 times too narrow in our tests on five oxides.", "r²SCAN+rVV10 can choose the wrong magnetic order, or give one to a crystal that really has none.", "The moment on Ce is the spin alone, without the orbital moment, which opposes the spin and is usually larger."], "caution": "Some of these results are doubtful; see the notes after them.", "values": {"formation_energy_eV_per_atom": -2.159, "energy_above_hull_meV_per_atom": 6, "band_gap_eV": 0.76, "gap_is_direct": true, "least_direct_gap_eV": 0.76, "density_g_per_cm3": 4.61, "volume_Å3_per_atom": 27.58, "magnetic_order_without_the_4f_moments_of_Ho": "ferromagnetic", "kind_of_order_is_decided_in_this_method": false, "net_moment_without_the_4f_moments_of_Ho_μB_per_formula_unit": 1.0, "dimensions_of_bonding": 3, "is_polar": false, "nearest_neighbours_Å": {"Ho–S": 2.76, "Ce–S": 2.85, "Rb–S": 3.26}, "neighbours": {"Rb1": "6 S (2 at 3.26 and 4 at 3.34 Å) [RbS₆ octahedron, angles 75 to 105°]", "Rb2": "6 S (2 at 3.27, 2 at 3.33 and 2 at 3.34 Å) [RbS₆ octahedron, angles 75 to 105°]", "Ce": "6 S (2 at 2.85 and 4 at 2.86 Å) [CeS₆ octahedron, angles 84 to 96°]", "Ho": "6 S at 2.76 Å [HoS₆ octahedron, angles 84 to 94°]", "S1": "2 Ho at 2.76 Å, 1 Ce at 2.85 Å and 3 Rb (1 at 3.26 and 2 at 3.33 Å)", "S2": "2 Ho at 2.76 Å, 1 Ce at 2.86 Å and 3 Rb (1 at 3.27 and 2 at 3.34 Å)"}, "lowest_mixture_of_other_formulas": [{"formula": "RbHoS2", "space_group": "R-3m", "share_of_atoms": 0.667, "formation_energy_eV_per_atom": -2.183, "structure_is_from": "the Materials Project"}, {"formula": "RbCeS2", "space_group": "R-3m", "share_of_atoms": 0.333, "formation_energy_eV_per_atom": -2.128, "structure_is_from": "the Materials Project"}], "energy_above_that_mixture_meV_per_atom": 6}, "structure": {"cell": {"a": 7.089, "b": 12.278, "c": 7.963, "beta": 107.28}, "sites": [["Rb", "2a", 0, 0, 0], ["Rb", "4g", 0, 0.3354, 0], ["Ce", "2d", 0, 0.5, 0.5], ["Ho", "4h", 0, 0.1669, 0.5], ["S", "4i", 0.2202, 0, 0.6943], ["S", "8j", 0.2374, 0.3277, 0.695]], "relaxed_in": "r²SCAN+rVV10", "before_relaxation": {"source": "a calculated one from the Alexandria database", "space_group": "C2/m", "cell": {"a": 7.151, "b": 12.386, "c": 8.041, "beta": 107.25}, "sites": [["Rb", "2a", 0, 0, 0], ["Rb", "4g", 0, 0.3342, 0], ["Ce", "2d", 0, 0.5, 0.5], ["Ho", "4h", 0, 0.1667, 0.5], ["S", "4i", 0.2212, 0, 0.6923], ["S", "8j", 0.2356, 0.3286, 0.6925]]}}, "notes_on_the_results": {"notes": ["Through its 6 S, Ce shares edges with 6 Ho. Through its 6 S, Ho shares edges with 3 Ce and 3 Ho. That count leaves out Rb.", "The magnetic order is undecided, since the lowest states are too close to rank with confidence.", "The band gap is direct, at the zone-boundary point k = (0, 1, 0). Both edges of the gap belong to the majority spin. The valence bands are as high at Γ, to within 0.01 eV. Here k is in the reciprocal axes of the conventional cell."]}, "run_times": {"relaxation_and_ground_state": ["The learned potential PET-OMat, first guess at the structure, which DFT may not use (12 atoms): 9 s on 4 vCPUs (AMD EPYC).", "Our DFT code, r²SCAN+rVV10 single point, 4 runs (12 atoms): from 11 s (36 k-points, light settings) to 44 s (30 k-points, spin-polarised) on 4 vCPUs (Intel Xeon), summing to 2.0 min.", "Our DFT code, r²SCAN+rVV10 single point, 3 runs (24 atoms, spin-polarised, light settings): from 21 s (18 k-points) to 26 s (21 k-points) on 16 vCPUs, summing to 70 s.", "Our DFT code, r²SCAN+rVV10 relaxation (12 atoms, 63 k-points, spin-polarised, 4 steps): 25 s on 16 vCPUs (Intel Xeon).", "Our DFT code, r²SCAN+rVV10 single point, 7 runs (spin-polarised): from 18 s (24 atoms, 18 k-points, light settings) to 4.1 min (24 atoms, 75 k-points) on 16 vCPUs (Intel Xeon), summing to 9.3 min.", "Our DFT code, r²SCAN+rVV10 single point, 2 runs (12 atoms, spin-polarised, light settings): 50 s (42 k-points) and 53 s (40 k-points) on 4 vCPUs (Intel Xeon).", "Our DFT code, r²SCAN+rVV10 single point with band energies, 3 runs (12 atoms, 162 k-points, spin-polarised): from 50 s (bands at 30 k-points) to 67 s (bands at 136 k-points) on 16 vCPUs (Intel Xeon), summing to 3.0 min.", "Together these used 4.0 vCPU-hours."]}}